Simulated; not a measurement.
{"formula": "Sr2Cu4SnGe3", "space_group": "P-4m2", "property": "Bader charges", "method": {"name": "r²SCAN, with Bader's analysis of the density", "program": "our DFT code", "known_error": "In our tests on over 100 crystals, our DFT code's and VASP's mean charges of an element differed by 0.01 e in the median, and by about 0.3 e at most, in perchlorates, where our DFT code's match a calculation with all the electrons."}, "notes": ["Sites are numbered by element in the order of the structure's list, and are given only where an element's atoms differ by 0.05 e or more.", "A Bader charge is not an oxidation state: in a salt it's usually smaller, and in an alloy it also counts how the atoms share the space.", "Our own script averages the atoms' charges, and gives any maximum of the density on a bond between two like atoms of a non-metal or metalloid to those atoms.", "Electrons between the atoms, as in an electride, count as an atom's unless the density has a maximum there.", "The values leave out spin–orbit coupling."], "structure": {"cell": {"a": 4.3, "c": 10.42}, "sites": [["Sr", "2g", 0, 0.5, 0.2366], ["Cu", "1a", 0, 0, 0], ["Cu", "1b", 0.5, 0.5, 0], ["Cu", "2g", 0, 0.5, 0.643], ["Sn", "1c", 0.5, 0.5, 0.5], ["Ge", "1d", 0, 0, 0.5], ["Ge", "2g", 0, 0.5, 0.8794]], "relaxed_in": "r²SCAN", "starting_structure": "a calculated one from the Alexandria database"}, "values": {"mean_charges_e": {"Sr": 1.38, "Cu": -0.27, "Sn": -0.05, "Ge": -0.54}, "charges_of_unlike_sites_e": {"Cu1": -0.17, "Cu2": -0.17, "Cu3": -0.37, "Ge1": -0.43, "Ge2": -0.59}, "mean_basin_volumes_Å3": {"Sr": 18.2, "Cu": 16.5, "Sn": 23.8, "Ge": 22.1}}, "ground_state": {"method": "r²SCAN", "program": "our DFT code", "energy_above_hull_meV_per_atom": 46, "magnetic_order": "none"}, "run_times": {"this_property": ["Our DFT code, r²SCAN single point with Bader charges (10 atoms, 432 k-points): 48 s on 4 vCPUs (AMD EPYC)."]}}